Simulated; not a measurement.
{"formula": "Al4C2SeS", "space_group": "I-4", "property": "point defect", "of": {"defect": "Al vacancy"}, "method": {"name": "DD-RSH-CAM supercell at one k-point, with the atoms held where r²SCAN left them after a search in PBEsol, and corrected for its size", "program": "VASP 6.6.1, with our DFT code for the band gap and the permittivities, and pydefect 0.10.1 for the correction", "known_error": "This sort of defect wasn't checked systematically, but donors' levels deeper than 0.1 eV were 0.4 eV from measured ones on average, and anion vacancies' 0.2 eV."}, "notes": ["Charges from +3 to −3 were calculated, in a supercell of 64 atoms whose images lie 10.2 Å apart. There, at one mean-value k-point, away from Γ, VASP relaxed 42 defect structures with PBEsol, and then, with r²SCAN, the best at each charge that the defect held. A relaxation stops, often at its first step in the second functional, once it is predicted to gain under 4 meV more in the first or 8 meV in the second, and that gain is counted. One that runs out of steps may have up to 50 meV left. The size correction (after Kumagai and Oba) uses a static permittivity of 9.1 to 10.9 by axis.", "At a charge of −1 or above, the vacancy's holes can bond the anions around it in many ways. So further starting structures brought those anions together, or moved one towards the empty site. The most promising new structures, if any, were also relaxed in r²SCAN, and count where it finds them clearly lower. A still lower one isn't ruled out.", "The remaining notes are on the crystal's structure and ground state.", "The gap in r²SCAN is typically 20 to 30% too narrow, by our tests."], "caution": "Some of these results are doubtful; see the notes after them.", "structure": {"cell": {"a": 5.099, "c": 9.741}, "sites": [["Al", "8g", 0.1685, 0.2448, 0.1273], ["C", "2a", 0, 0, 0], ["C", "2c", 0, 0.5, 0.25], ["Se", "2b", 0, 0, 0.5], ["S", "2d", 0, 0.5, 0.75]], "relaxed_in": "r²SCAN", "starting_structure": "a calculated one from the Open Quantum Materials Database"}, "values": {"host_band_gap_eV": 2.62, "stable_charges": [3, 2, 1, -1], "transition_levels": [{"charges": "+3/+2", "above_valence_band_eV": 0.47, "below_conduction_band_eV": 2.15}, {"charges": "+2/+1", "above_valence_band_eV": 0.99, "below_conduction_band_eV": 1.63}, {"charges": "+1/-1", "above_valence_band_eV": 1.36, "below_conduction_band_eV": 1.26}]}, "ground_state": {"method": "r²SCAN", "program": "our DFT code", "energy_above_hull_meV_per_atom": 8, "magnetic_order": "none"}, "notes_on_the_results": {"notes": ["VASP then ran DD-RSH-CAM on six of the defect's structures and on the perfect cell, with the atoms held. Those are the states that were stable in r²SCAN or might become so, and the hybrid hasn't tested any other charge. The valence-band top is the perfect cell's highest level, moved by r²SCAN's step from its k-point to the true top, and the gap of 2.6 eV is DD-RSH-CAM's by our DFT code. DD-RSH-CAM's share of exact exchange falls from 100% at short range to 16% at long range, which is the inverse of the crystal's electronic permittivity, and is half way between at 0.4 Å.", "As the Fermi level rises through the gap, the defect's charge goes from +3 to +2, then +1, then −1. (+3/+2) lies 0.47 eV above the valence-band top and 2.15 eV below the conduction-band bottom. (+2/+1) lies 0.99 eV above the valence-band top and 1.63 eV below the conduction-band bottom. (+1/−1) lies 1.36 eV above the valence-band top and 1.26 eV below the conduction-band bottom. It takes more than one electron at once (negative U), and there the charge 0 lies 0.47 eV higher.", "Counting from the valence-band top, the study from r²SCAN's energies, in HSE06's gap of 2.3 eV, has (+3/+2) at 0.36 eV; (+2/+1) at 0.90 eV; (+1/−1) at 1.11 eV. That puts (+3/+2) 1.93 eV, (+2/+1) 1.38 eV and (+1/−1) 1.17 eV below HSE06's conduction-band bottom.", "At a charge of −1, with two unpaired electrons and 77% of the atoms' spin on two C, its 2 nearest C (at first 1.96 Å away) move about 0.35 Å outwards. At a charge of +1, one Se atom nearby moves 2.0 Å, into the empty site, and then has 2 C at 2.03 Å. At a charge of +2, with one unpaired electron and 55% of the atoms' spin on one Se, one Se atom nearby moves 2.2 Å, into the empty site, and then has 2 C at 1.97 Å. At a charge of +3, one Se atom nearby moves 2.2 Å, into the empty site, and then has 2 C at 1.93 Å and 1 S at 2.53 Å.", "Each charge's spin was chosen at a k-point that splits degenerate levels, and in PBEsol unless another came close there, so a higher one may be the true one. At a charge of +3 it has in effect become Se on Al's site beside a vacancy of Se. No barrier to that change was calculated, so a plain vacancy may persist, with other levels. Only the nearest neighbours are listed, so longer bonds may be left out."]}, "run_times": {"this_property": ["Our DFT code, r²SCAN DFPT permittivity and Born charges with their ground state (8 atoms, 128 k-points, further k-points of its own for the field's response): 11 s on 16 vCPUs (AMD EPYC).", "Our DFT code, RPA@r²SCAN dielectric matrix at one q-point with its ground state (8 atoms, 9 k-points, 1,137 empty bands, 150 eV screening cutoff): 17 s on 16 vCPUs (AMD EPYC).", "Our DFT code, DD-RSH-CAM single point (8 atoms, 75 k-points): 24 s on 16 vCPUs (AMD EPYC).", "Our DFT code, DD-RSH-CAM's screened stand-in single point with band energies (8 atoms, 75 k-points, bands at 2 k-points): 33 s on 16 vCPUs (AMD EPYC).", "Our DFT code, r²SCAN single point (8 atoms, 75 k-points): 5 s on 4 vCPUs (AMD EPYC).", "Our DFT code, HSE06 single point with band energies (8 atoms, 75 k-points, bands at 2 k-points): 40 s on 16 vCPUs (AMD EPYC).", "Our DFT code, r²SCAN single point with band energies (8 atoms, 128 k-points, bands at 4 k-points): 7 s on 4 vCPUs (AMD EPYC).", "Our DFT code, r²SCAN DFPT Γ-point phonons, permittivity and Born charges with their ground state (8 atoms, 128 k-points, further k-points of its own for the field's response): 23 s on 16 vCPUs (AMD EPYC).", "pydefect, finite-size charge corrections, 53 runs: 2 to 4 s each on 4 vCPUs, summing to 2.0 min.", "Its runs, timed or not, include those on the perfect crystal, and the semilocal search for the defect's structures."]}}